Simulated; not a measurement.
{"formula": "Cu2GaAlTe4", "space_group": "I-42m", "property": "piezoelectric response", "method": {"name": "r²SCAN+rVV10, from the Berry phases and stresses of strained cells, the Born charges and the vibrations at Γ, at 0 K, with the response to a field in r²SCAN", "program": "dft", "known_error": "In our tests of r²SCAN on three crystals like wurtzite, d₃₃ was 2 to 20% from the measured one, and a soft crystal's coefficients, or those whose electrons' and atoms' parts largely cancel, can be much further off."}, "notes": ["The coefficients are the independent ones of one domain, in Voigt's notation, with x along a and y in the plane of a and b. e is for a held strain, and d for a free crystal.", "The values leave out spin–orbit coupling.", "The remaining notes are on the crystal's structure and ground state.", "r²SCAN+rVV10 puts Cu's and Ag's filled d levels too high, so such a compound's gap is typically 0.6 to 1.1 eV too narrow, and can close.", "With spin–orbit coupling a gap in r²SCAN+rVV10 is usually too narrow, so it needn't be nearer the real one than the gap without."], "caution": "Some of these results are doubtful; see the notes after them.", "values": {"largest_longitudinal_e_C_per_m2": 0.09, "largest_longitudinal_d_pC_per_N": 1.2, "largest_shear_d_pC_per_N": 2.1, "size_of_hydrostatic_d_pC_per_N": 0.0, "largest_longitudinal_g_mV_m_per_N": 10.9, "largest_thickness_coupling_k2_percent": 0.1, "largest_shear_thickness_coupling_k2_percent": 0.1, "largest_clamped_film_e31f_C_per_m2": 0.08, "largest_harvesting_figure_GPa": 0.1, "e_C_per_m2": {"e14": 0.07, "e36": 0.08}, "d_pC_per_N": {"d14": 1.9, "d36": 2.1}, "elastic_constants_GPa": {"C11": 81.4, "C12": 47.8, "C13": 47.1, "C33": 82.7, "C44": 36.9, "C66": 37.3}}, "structure": {"cell": {"a": 5.981, "c": 12.055}, "sites": [["Cu", "4d", 0, 0.5, 0.25], ["Ga", "2a", 0, 0, 0], ["Al", "2b", 0, 0, 0.5], ["Te", "8i", 0.2496, 0.2496, 0.3683]], "relaxed_in": "r²SCAN+rVV10", "starting_structure": "a calculated one from the Alexandria database"}, "ground_state": {"method": "r²SCAN+rVV10", "program": "dft", "energy_above_hull_meV_per_atom": 9, "magnetic_order": "none"}, "notes_on_the_results": {"notes": ["The longitudinal e is largest in size along (x, y, z) = (0.58, 0.58, 0.58), at +0.09 C/m². Of that, +0.65 comes from the electrons with the atoms held, and −0.56 from the atoms' shifts.", "A plate's most nearly longitudinal thickness vibration has a coupling k² of up to 0.1%, with the plate's normal along (x, y, z) = (0.58, 0.58, 0.58). Along it, the static permittivity with the cell held is 11.9, and the stiffness against stretching is 108 GPa. A shear thickness vibration's k² is up to 0.1%, with the normal along (x, y, z) = (0.70, 0.00, 0.71). Its motion is along (x, y, z) = (0.00, 1.00, 0.00), with an e of 0.08 C/m² in size and a stiffness at zero field of 37.1 GPa. The static permittivity along that normal is 11.8.", "In a film that its substrate holds in the plane, the transverse coefficient e₃₁,f, which is the charge on its faces for a stretch in the plane, is up to 0.08 C/m² in size, with the film's normal along c. With that normal, e₃₁,f is −0.08 C/m² for a stretch along (x, y, z) = (0.71, −0.71, 0.00), against +0.08 for one across that. Of the −0.08, −0.50 comes from the electrons with the atoms held, and +0.42 from the atoms' shifts. The harvesting figure e₃₁,f²/ε is up to 0.1 GPa, with the normal along c, where the film's relative permittivity is 11.6.", "In size, the largest longitudinal d is 1.2 pC/N, along (x, y, z) = (0.58, 0.58, 0.58). The largest voltage coefficient g of a plate with electrodes on its faces, which is d over the free crystal's permittivity, both along its normal, is 10.9 mV m/N, along (x, y, z) = (0.58, 0.58, 0.58). The largest shear coefficient of any cut is 2.1 pC/N in size, with the field along c, and the shear in the plane normal to the field. The crystal isn't polar, so an equal pressure on all sides gives no polarisation.", "No total e here reaches 0.1 C/m², and two programs' values can differ by 0.02 C/m², so e and the figures that follow from it are rough."]}, "run_times": {"this_property": ["r²SCAN+rVV10 finite-difference Γ-point phonons with their ground state (8 atoms, 200 k-points): 80 s on 16 vCPUs (AMD EPYC).", "r²SCAN DFPT permittivity and Born charges with their ground state (8 atoms, 200 k-points, further k-points of its own for the field's response): 47 s on 16 vCPUs (AMD EPYC).", "r²SCAN+rVV10 single point with Berry-phase polarisation (8 atoms, 8×8×8 k-mesh): 93 s on 4 vCPUs (AMD EPYC).", "r²SCAN+rVV10 single point with Berry-phase polarisation, 4 runs (8 atoms, 8×8×8 k-mesh): 51 to 82 s each on 16 vCPUs (AMD EPYC), summing to 4.7 min.", "Together these used 1.9 vCPU-hours."]}}